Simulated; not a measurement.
{"formula": "PdRhO4", "space_group": "Fdd2", "property": "relaxed structure and formation energy", "method": {"name": "r²SCAN", "program": "dft", "known_error": "On oxides and halides in our tests, it missed measured formation enthalpies by 0.07 eV per atom and volumes by 1% on average. Its competing phases and elements may have used any of our builds. Put on one zero, their energies agreed within 0.13 meV per atom in nine of ten, but about one magnetic run in fifty ended in another state."}, "notes": ["A learned potential took the relaxation's first steps, and DFT finished it. No distortion of lower symmetry was looked for, except any that an order of spins or orbitals brings, so the crystal may be unstable against one.", "The hull is built from a list of measured and predicted phases of these elements, in the same method. Most of those were relaxed by a learned potential and then loosely by DFT, which in a few left the potential's cell as it was.", "In our tests the cohesive energies of 22 transition metals missed by 0.4 eV per atom on average, and a compound carries its elements' errors in proportion.", "The states at the Fermi level are averaged over about 0.1 eV.", "A label such as O1 counts that element's sites, in the structure's order.", "The formation energy is relative to fcc Pd (ferromagnetic in r²SCAN, unlike the real metal; the moments lower that metal by about 10 meV per Pd atom), fcc Rh and O₂ molecules.", "Our list of phases has no other structure of this formula, so none was compared.", "Without a U, r²SCAN can turn an insulating oxide or halide with moments into a metal.", "The calculation leaves out spin–orbit coupling, which is strong on Rh, and can change or remove the moments, and with them the order and any gap.", "r²SCAN can give a metal moments that are too large, or that the real one lacks, and can choose the wrong order."], "values": {"formation_energy_eV_per_atom": -0.692, "energy_above_hull_meV_per_atom": 10, "cohesive_energy_eV_per_atom": 4.18, "band_gap_eV": 0.0, "states_at_fermi_level_per_eV_per_atom": 0.19, "unenhanced_sommerfeld_coefficient_mJ_per_K2_per_mol_of_atoms": 0.45, "density_g_per_cm3": 7.27, "volume_Å3_per_atom": 10.41, "magnetic_order": "ferromagnetic", "kind_of_order_is_decided_in_this_method": true, "net_moment_μB_per_formula_unit": 1.0, "dimensions_of_bonding": 3, "is_polar": true, "nearest_neighbours_Å": {"Rh–O": 1.94, "Pd–O": 1.99}, "neighbours": {"Pd": "6 O (4 at 1.99 and 2 at 2.00 Å) [PdO₆ octahedron, angles 78 to 102°]", "Rh": "6 O (2 at 1.94 and 4 at 1.98 Å) [RhO₆ octahedron, angles 78 to 101°]", "O1": "2 Rh at 1.94 and 1.98 Å and 1 Pd at 2.00 Å", "O2": "1 Rh at 1.98 Å and 2 Pd at 1.99 Å"}, "shortest_distances_of_other_pairs_Å": {"Pd–Rh": 3.08, "Pd–Pd": 3.54, "Rh–Rh": 3.54}, "lowest_mixture_of_other_formulas": [{"formula": "PdO2", "space_group": "Pnnm", "share_of_atoms": 0.5, "formation_energy_eV_per_atom": -0.449, "structure_is_by_analogy": true}, {"formula": "RhO2", "space_group": "P4_2/mnm", "share_of_atoms": 0.5, "formation_energy_eV_per_atom": -0.956, "structure_is_from": "the Materials Project"}], "energy_above_that_mixture_meV_per_atom": 10}, "structure": {"cell": {"a": 8.789, "b": 9.223, "c": 6.163}, "sites": [["Pd", "8a", 0, 0, 0], ["Rh", "8a", 0, 0, 0.5], ["O", "16b", 0.1134, 0.0841, 0.7474], ["O", "16b", 0.1192, 0.0737, 0.2515]], "relaxed_in": "r²SCAN", "before_relaxation": {"source": "a calculated one from the Alexandria database", "space_group": "I4_1md", "cell": {"a": 6.479, "c": 6.341}, "sites": [["Pd", "4a", 0, 0, 0], ["Rh", "4a", 0, 0, 0.4991], ["O", "8b", 0, 0.3035, 0.5037], ["O", "8b", 0, 0.3095, 0.9965]]}}, "notes_on_the_results": {"notes": ["The crystal's relaxation began in space group I4_1md with 12 atoms in the primitive cell, and didn't keep that symmetry.", "Through its 6 O, Pd shares edges with 2 Rh, and corners with 4 Pd (Pd–O–Pd 125°) and 4 Rh. Through its 6 O, Rh shares edges with 2 Pd, and corners with 4 Pd and 4 Rh (Rh–O–Rh 129°)."]}, "run_times": {"relaxation_and_ground_state": ["The learned potential PET-MAD, first guess at the structure, which DFT may not use (12 atoms): 14 s on 4 vCPUs (AMD EPYC).", "r²SCAN single point, 7 runs (12 atoms): from 14 s (6×6×6 k-mesh, light settings) to 34 s (6×6×6 k-mesh, spin-polarised, light settings) on 4 vCPUs (Intel Xeon), summing to 2.9 min.", "r²SCAN single point, 20 runs (spin-polarised): from 11 s (24 atoms, 108 k-points, light settings) to 2.5 min (48 atoms, 192 k-points) on 16 vCPUs, summing to 14 min.", "r²SCAN relaxation, 9 runs (spin-polarised): from 11 s (12 atoms, 7×7×7 k-mesh, 5 steps) to 8.1 min (48 atoms, 72 k-points, 6 steps) on 16 vCPUs, summing to 27 min.", "r²SCAN single point with band energies, 3 runs (12 atoms, 9×9×9 k-mesh, spin-polarised): from 21 s (bands at 34 k-points) to 28 s (bands at 280 k-points) on 16 vCPUs (AMD EPYC), summing to 75 s.", "Together these used 11 vCPU-hours."]}}